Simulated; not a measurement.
{"film": "amorphous In–Ga oxide (In:Ga = 2:1)", "defect": "one added H", "method": "Plane-wave PAW DFT in VASP 6.6.1, with the potentials In_d, Ga_d_GW, Zn, O and H, at 450 eV, in a periodic amorphous cell of about 72 metal atoms, made self-consistent at the one k-point (¼, ¼, ¼). Each run begins with a rough one in PBEsol, which in a charged cell gives a BRMIX warning, as it starts from neutral atoms. Every run is a single point at a structure that r²SCAN relaxed in our DFT code, in a cell that a learned potential had quenched. A defect's structure is a minimum from a search about one site. It needn't be the lowest there, nor its charge the stable one. The cell has one defect for about 100 O, and a uniform background cancels any charge. Its O are matched to the perfect film's by the least movement, which also names any vacant site, and a distance from the defect is from the nearest of that site and its H. r²SCAN and LAK are meta-GGAs, and HSE06 is a screened hybrid. A shift is a core electron's binding energy, as XPS sees it, less its element's mean in the perfect cell. An initial-state shift has no hole, and is that of the depth of r²SCAN's 1s level, for the metals too. A shift with the hole comes from the cost in total energy of taking an electron from one atom's O 1s, In 3d, Ga 2p or Zn 2p shell and out of the cell, while the valence electrons relax, without spin, and the atoms and the other core electrons are held. That cost less the 1s level's depth is set against its mean over eight O, or two atoms of that metal, drawn at random from the perfect cell, and the difference is added to the initial-state shift. A defect's cell is aligned with the perfect one on the levels of the half of the atoms that lie furthest from the defect. The atoms described are any hydroxyl's O, the nearest metal to any H on metal and, where electrons are trapped, the nearby metal or pair of metals whose spheres gain most s electrons in r²SCAN. Beside an H, those must also match the metals that hold the electrons in our DFT code. If that leaves no O or no metal, the most changed one is added, which is that within 4 Å whose 1s level the defect moves most, up or down. In, Ga and Zn count as bonded to O within 2.65, 2.35 and 2.5 Å, and to H within 2.45, 2.2 and 2.25, and H to O within 1.3.", "film's_making": "The film is modelled by 8 cubic, periodic and stoichiometric cells of 180 atoms, with no surface and no hydrogen of their own. A learned potential cooled each from a melt, at 10 K/ps from 1,900 to 700 K, at no pressure. r²SCAN relaxed the cells to zero pressure, though a cube keeps a shear stress of about 1 GPa, and aged them: it put a vacancy (neutral, and +2) or a proton at each O, or a hydride beside each metal atom, relaxed, undid that and relaxed again, and kept any form that was over 0.04 eV lower with no O–O or metal–metal bond. A wider search can still find lower ones. A sputtered or ALD film isn't made so, and its structure may differ.", "known_errors": "An initial-state shift can have the wrong sign beside a defect: in our first 450 or so defects, r²SCAN's hole added 0.4 to 1.0 eV at a hydroxyl, and took 0.3 to 1.0 eV from a metal with trapped electrons, 0.2 ± 0.1 from a hydride's metal and 0.1 ± 0.2 from an O beside a vacancy. Beside a charged defect that was alone, with no free carriers, the shifts would be roughly 0.2 eV higher for each positive charge and lower for each negative one, which can be 100% of them, and that isn't added. The few drawn atoms leave the zero of the shifts with a hole unsure by about 0.04 eV, or 8% of a shift of 0.5 eV. In five defects' cells, a cutoff of 600 eV or four k-points moved r²SCAN's shifts by at most 0.01 eV, or 2% of their mean size. Between gases, such shifts were within about 5% of those of PySCF with all electrons, though each metal had only two or three gases. No larger cell was tried, and no second code has repeated a film.", "lab_check": "Against hydroxyls' measured O 1s shifts in eight crystalline hydroxides and oxyhydroxides, r²SCAN's were 14% (0.16 eV) off on average, mostly too small, which passes our bar of 25%. LAK's and HSE06's were 12% off. In amorphous InGaZnO₄, ZnGa₂O₄ and ZnAl₂O₄, seven separations of O 1s from a metal's line, less the same in that metal's own oxide, were 92% (0.23 eV) off in r²SCAN, which misses that bar, though the sources themselves scatter by 0.1 to 0.3 eV. The shifts of metal–metal bonds in GaSe and InSe had the right sign and were 33% too small, but are too few for a test. No shift at a vacancy or a hydride was checked.", "series": "XPS shifts: added H atoms in amorphous In–Ga oxide (In:Ga = 2:1)", "cell": {"name": "cell 3, site 110", "atoms_with_no_defect": "In48 Ga24 O108", "side_Å": 13.19, "film's_density_g/cm³": 6.44}, "charge": "−1", "hydrogen_is": "H on metal", "atoms_within_4_Å_of_the_defect_or_described_below,_by_their_numbers_in_this_cell,_xyz_in_Å": "H 180: 0.00 0.00 0.00; In 30: 1.54 -0.74 0.52; In 9: -0.86 1.57 0.12; O 175: 0.34 -2.37 -0.08; O 162: -2.37 0.40 -0.79; O 128: -0.83 1.07 2.20; O 169: 0.32 1.69 -2.05; O 82: 1.70 -0.61 -2.02; O 83: 2.47 1.20 0.38; O 102: -1.87 -1.65 1.63; Ga 68: -2.81 -1.09 0.15; Ga 63: 0.09 0.10 -3.11; O 110: 0.51 3.13 0.49; In 36: 2.45 1.51 -1.69; Ga 56: -1.97 -0.27 2.82; O 125: 1.92 -1.21 2.65; In 38: -0.65 -3.35 1.40; O 178: 3.44 -1.52 0.03; O 104: -0.79 -1.81 -3.22; In 28: 0.51 -3.25 -1.89; O 109: -2.69 -2.61 -0.92; O 156: -2.26 3.07 0.67; In 4: 2.16 2.68 2.01", "about_this_form": ["This form came from a search for H on metal, which usually isn't the lowest at this charge: in r²SCAN a hydroxyl beside a metal–metal bond is often lower."], "atoms": [{"line": "O 1s of atom 128", "is": "the most changed O within 4 Å", "neighbours_(and_how_many_O_each_metal_has)": "Ga at 1.86 Å (4 O), In at 2.12 Å (6 O), In at 2.14 Å (5 O)", "from_the_defect_Å": 2.58, "in_the_perfect_film": "Ga at 1.90 Å (4 O), In at 2.10 Å (5 O), In at 2.21 Å (5 O)", "moved_from_there_Å": 1.09, "initial-state_shift_in_r²SCAN_eV": -0.86, "of_which_the_change_from_the_perfect_film_eV": -0.66, "shift_with_the_hole_eV": {"r²SCAN": -0.68, "LAK": -0.69, "HSE06": -0.71}}, {"line": "In 3d of atom 30", "is": "the nearest metal to an H on metal", "neighbours": "O at 2.11, 2.11, 2.15, 2.21 and 2.55 Å; H at 1.79 Å; nearest metal Ga at 3.10 Å", "from_the_defect_Å": 1.79, "in_the_perfect_film": "O at 2.09, 2.09, 2.19, 2.19 and 2.21 Å; nearest metal Ga at 3.25 Å", "moved_from_there_Å": 0.24, "initial-state_shift_in_r²SCAN_eV": -0.07, "of_which_the_change_from_the_perfect_film_eV": 0.02, "shift_with_the_hole_eV": {"r²SCAN": -0.26, "LAK": -0.27, "HSE06": -0.26}}], "other_atoms_within_4_Å": {"columns": "the atom (and its neighbours), its distance from the defect in Å, its initial-state shift in r²SCAN, and the change in that from the perfect film, in eV", "rows": ["In 9 (5 O and 1 H, was 5 O) 1.80 -0.24 -0.08", "O 175 (In3) 2.39 -0.35 -0.32", "O 162 (In2Ga) 2.53 -0.10 -0.17", "O 169 (In3Ga) 2.68 0.37 -0.23", "O 82 (In2Ga2, was InGa2) 2.71 -0.15 -0.07", "O 83 (In4) 2.77 -0.37 -0.01", "O 102 (InGa2) 2.98 0.16 0.08", "Ga 68 (4 O) 3.02 -0.22 -0.13", "Ga 63 (5 O) 3.11 0.50 0.03", "O 110 (In3Ga) 3.21 -0.10 0.08", "In 36 (6 O) 3.34 -0.25 -0.01", "Ga 56 (4 O) 3.45 -0.13 -0.13", "O 125 (In3Ga) 3.49 0.63 0.10", "In 38 (5 O) 3.69 -0.01 -0.02", "O 178 (In2Ga) 3.76 -0.37 0.03", "O 104 (InGa3) 3.78 1.26 0.07", "In 28 (5 O) 3.80 0.23 -0.09", "O 109 (InGa2) 3.86 -0.05 0.08", "O 156 (In3Ga) 3.87 -0.28 0.14", "In 4 (7 O) 3.99 0.04 0.07"]}, "initial-state_shifts_in_r²SCAN_of_the_cell's_108_O": {"mean_change_from_the_perfect_film_of_the_13_within_4_Å_eV": -0.07, "greatest_eV": {"here": 1.26, "at_the_same_sites_in_the_perfect_film": 1.18}, "number_over_+0.8_eV": {"here": 4, "at_the_same_sites_in_the_perfect_film": 4}}, "rough_addition_to_the_shifts_beside_the_defect_if_it_were_alone,_with_no_background_or_free_carriers,_as_a_point_charge_in_the_film's_calculated_static_permittivity_eV": -0.17, "mean_seconds_for_one_hole_on_16_vCPUs,_with_the_last_two_starting_from_r²SCAN's_orbitals": {"the start in PBEsol": 280, "r²SCAN": 428, "LAK": 598, "HSE06": 2608}, "run_times": ["r²SCAN ground state, with core levels and field gradients, in VASP, 2 runs (180 to 181 atoms): 719 to 1,109 s each on 16 vCPUs (AMD EPYC).", "single points with a core hole in r²SCAN, then LAK, then HSE06, in VASP, 2 runs (181 atoms): 3,034 to 4,794 s each on 16 vCPUs (AMD EPYC, Intel Xeon).", "LAK ground state, with core levels and field gradients, in VASP (181 atoms): 1,662 s on 16 vCPUs (AMD EPYC).", "HSE06 ground state, with core levels and field gradients, in VASP (181 atoms): 3,550 s on 16 vCPUs (AMD EPYC)."]}